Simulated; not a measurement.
{"formula": "BaMnO3", "space_group": "P6_3/mmc", "property": "lattice thermal conductivity", "of": {"temperature_K": 300}, "method": {"name": "harmonic phonons by finite displacements in r²SCAN+U", "program": "Our DFT code for the forces and phonopy 4.13 for the interpolation, with our own scripts for the force constants and sums", "known_error": "In our tests of r²SCAN, 11 of 136 crystals with a measured structure had an imaginary mode, and in 7 crystals whose lowest mode was at 20i to 73i cm⁻¹, VASP's lay within 9 cm⁻¹ of it."}, "notes": ["Its magnetic state has less symmetry than its space group, as has any distortion that comes with it, which can split modes, and where it makes two kinds of one named point, the softer is listed.", "The remaining notes are on the crystal's structure and ground state.", "In our tests on oxides, the gap in r²SCAN with a U missed measured ones by 0.5 eV on average, and was about as often too wide as too narrow.", "r²SCAN+U can choose the wrong magnetic order, or give one to a crystal that really has none."], "structure": {"cell": {"a": 5.715, "c": 4.842}, "sites": [["Ba", "2c", "1/3", "2/3", 0.25], ["Mn", "2a", 0, 0, 0], ["O", "6h", 0.8517, 0.7034, 0.25]], "relaxed_in": "r²SCAN+U (U = 1.7 eV on Mn)", "starting_structure": "a measured one from the Crystallography Open Database"}, "values": {"conductivity_W_per_m_K": null}, "ground_state": {"method": "r²SCAN+U", "program": "our DFT code", "energy_above_hull_meV_per_atom": 0, "magnetic_order": "antiferromagnetic"}, "notes_on_the_results": {"notes": ["No conductivity was calculated, since the Boltzmann equation needs every phonon to be real.", "There are imaginary modes at 2 of the 6 wavevectors that were calculated. The lowest calculated mode is 28i cm⁻¹ at M. It has 51% of its kinetic energy on Mn and 49% on O, and moves the atoms mostly along c. So the crystal would distort at 0 K, unless zero-point motion prevents it. Heat can make such a structure stable, which harmonic phonons can't show."]}, "run_times": {"this_property": ["Our DFT code, r²SCAN+U single point (20 atoms, 64 k-points, spin-polarised): 30 s on 4 vCPUs (AMD EPYC).", "Our DFT code, r²SCAN+U single point, 47 runs (spin-polarised): from 13 s (20 atoms, 64 k-points) to 40 s (40 atoms, 32 k-points) on 16 vCPUs (AMD EPYC), summing to 20 min.", "Our DFT code, PBEsol+U single point, 2 runs (20 atoms, spin-polarised): 11 s (36 k-points) and 25 s (144 k-points) on 4 vCPUs (AMD EPYC).", "Our DFT code, PBEsol+U relaxation (20 atoms, 36 k-points, spin-polarised, 6 steps): 9 s on 16 vCPUs (AMD EPYC).", "Our DFT code, PBEsol+U single point with band energies, 2 runs (20 atoms, 144 k-points, spin-polarised): 8 s (bands at 4 k-points) and 18 s (bands at 72 k-points) on 16 vCPUs (AMD EPYC).", "Our DFT code, PBEsol+U DFPT permittivity and Born charges with their ground state (20 atoms, 72 k-points, 192-point k-mesh for the field's response in a reduced basis, spin-polarised): 3.5 min on 16 vCPUs (AMD EPYC).", "phonopy, phonon spectrum and thermal properties from given force constants (10 atoms): 2 s on 4 vCPUs (AMD EPYC).", "phonopy, phonon density of states from given force constants (10 atoms): 2 s on 4 vCPUs (AMD EPYC).", "Together these used 6.4 vCPU-hours."]}}